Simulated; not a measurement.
{"formula": "Sr2CuZn6Al", "space_group": "R-3m", "property": "electric field gradients and quadrupole couplings", "method": {"name": "r²SCAN", "program": "dft", "known_error": "In our tests on 74 crystals, 83 quadrupole couplings of various elements lay typically 10% from the measured ones, and within 25% four times in five, though small ones can be far off."}, "notes": ["The gradients are for atoms at rest. Vzz is the tensor's principal value of largest size. A coupling is the size of eQVzz/h, for the isotope's tabulated quadrupole moment Q (Stone, IAEA, INDC(NDS)-0833, 2021)."], "caution": "Some of these results are doubtful; see the notes after them.", "values": {"sites": {"Sr": {"Vzz_1e21_V_per_m2": -4.27, "asymmetry": 0.0, "isotope": "87Sr", "quadrupole_coupling_size_MHz": 31.5, "highest_NQR_line_MHz": 5.25}, "Cu": {"Vzz_1e21_V_per_m2": 2.38, "asymmetry": 0.0, "Vzz_axis": "along c", "isotope": "63Cu", "quadrupole_coupling_size_MHz": 12.6, "highest_NQR_line_MHz": 6.32}, "Zn": {"Vzz_1e21_V_per_m2": -5.24, "asymmetry": 0.24, "isotope": "67Zn", "quadrupole_coupling_size_MHz": 15.5, "highest_NQR_line_MHz": 4.58}, "Al": {"Vzz_1e21_V_per_m2": 0.31, "asymmetry": 0.0, "isotope": "27Al", "quadrupole_coupling_size_MHz": 1.09, "highest_NQR_line_MHz": 0.328}}}, "structure": {"cell": {"a": 6.48, "c": 16.946}, "sites": [["Sr", "6c", 0, 0, 0.2017], ["Cu", "3a", 0, 0, 0], ["Zn", "18h", 0.1336, 0.8664, 0.6241], ["Al", "3b", 0, 0, 0.5]], "relaxed_in": "r²SCAN", "starting_structure": "a calculated one from the Alexandria database"}, "ground_state": {"method": "r²SCAN", "program": "dft", "energy_above_hull_meV_per_atom": 78, "magnetic_order": "none"}, "notes_on_the_results": {"notes": ["By Löwdin's projections, Cu's d orbitals hold 9.79 electrons, and dxy + dx²−y² − (dxz + dyz)/2 − dz² is −0.03, with z along the axis of Vzz. These counts move charge from anions to cations, so they compare only between sites with like neighbours, and to about 0.03 electron. A positive imbalance makes Vzz more positive, but uneven p orbitals, which aren't counted, often outweigh it.", "At Sr, Zn and Al, a coarser mesh of k-points may change the gradient by up to a quarter, or by 0.04 × 10²¹ V/m² where it is small."]}, "run_times": {"this_property": ["r²SCAN single point with electric field gradients, 2 runs (10 atoms): 16 s (13×13×13 k-mesh) and 16 s (1,024 k-points) on 16 vCPUs.", "r²SCAN single point (10 atoms, 448 k-points): 41 s on 4 vCPUs (Intel Xeon).", "Together these used 11 vCPU-minutes."]}}